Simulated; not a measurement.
{"material": "amorphous SiO₂/largely crystalline HfO₂ with an oxide layer of 75% Ga and 25% La", "family": "dipole layers between amorphous silica and largely crystalline hafnia", "design": {"dopant": "Ga", "codopant": "La", "share": 25}, "added_cations_1e14_per_cm2": {"Ga": 5.44, "La": 1.81}, "method": "Learned potentials made this structure. NEP89 quenched the two films, and PET-MAD relaxed them, and then, with every mass set to 25 u, melted the middle of the stack at 5000 K, held it at 3200 K for 4.5 ps, cooled it to 1400 K in 9 ps and then to 100 K, and relaxed it. r²SCAN at 500 eV (PAW, Γ point, dipole correction) then relaxed it for up to 12 steps, towards 0.12 eV/Å. Atoms tagged 0 stayed where the potentials put them, and those tagged 2 moved as one body. The undoped stacks' and crystalline oxides' values were calculated beforehand in the DFT code, with the same PAW files. A threshold shift is the vacuum step of a blank, which is the same stack with a layer of HfO₂, less this stack's.", "check_against_measurements": "This method missed its check: for six elements, differences between mean shifts were 0.32 V off, where 0.25 was allowed and predicting no change gives 0.44. That supports a large change's direction, and not its size. The other quantities are unchecked. No measured shift was compared for Ga.", "limits": "There is no silicon channel, gate metal or fixed charge, and the layer was put at the interface by hand. The potentials have no explicit long-range electrostatics. PET-MAD's energies favour large dipoles more than r²SCAN's do, so it probably exaggerates differences between layers. The slab's free faces can set its gap. The melt's height is fixed by an assumed volume for each oxide, which the added thickness mostly repeats.", "note": "This is one small glass. Its step scatters from glass to glass by 0.6 to 1.2 V, depending on the layer, so only the mean of many is a prediction. A state's shares are as the DFT code divides it among the atoms, and another division would give other shares.", "zero_of_the_shifts": "The blank only adds HfO₂ to HfO₂, which should shift nothing, yet its vacuum step lies 0.26 ± 0.05 V from that of the stack with no layer, for an unknown cause. So the zero of these shifts is unsure by about that much, and those from the blank were mostly more negative than the measured ones. This layer's mean shift is negative from the blank and positive from the stack with no layer, so the calculation doesn't show which way it moves a threshold.", "threshold_shift_of_all_cells_V": {"mean": -0.151, "standard_error": 0.07, "cells": 128, "mean_from_the_stack_with_no_layer": 0.114}, "r2SCAN": {"vacuum_step_hafnia_less_silica_eV": -2.363, "slab_gap_eV": 3.699, "highest_filled_state_shares": {"O": 0.95, "Si": 0.02, "Hf": 0.0, "Ga": 0.01, "La": 0.02}, "lowest_empty_state_shares": {"O": 0.48, "Si": 0.02, "Hf": 0.38, "Ga": 0.11, "La": 0.01}, "threshold_shift_V": 0.771, "largest_force_left_eV_per_angstrom": 0.108, "dopants": {"Ga": {"effective_coordination_number": 3.98, "oxygen_bond_angstrom": 1.854, "share_of_its_oxygens_on_Si": 0.4, "share_of_its_oxygens_on_Hf": 0.5}, "La": {"effective_coordination_number": 4.32, "oxygen_bond_angstrom": 2.401, "share_of_its_oxygens_on_Si": 0.5, "share_of_its_oxygens_on_Hf": 0.12}}, "Si_O_Si_bridges": 42, "oxygens_on_one_Si": 12, "O_O_bonds": 0}, "structure_from_the_learned_potentials": {"cell_angstrom": [10.5, 10.5, 29.0], "elements": "O O O Si O Si O Si O O O Si Si O Si O Si O O Si O O O Si Si O O O Si Si O Si O Si O Si O Si O Si O O Si O Si O O O O Si O O O O O O O O O O Si O Si O Si O O O O O Si O O O O O Hf O Hf Hf Hf Hf O O O O Hf O O Hf O O Hf O O Hf O O Hf O O O Hf O O O O Hf O Hf Hf O O O Hf O Hf O Hf O Hf O O Hf O O O O O O O O O O Hf Hf O Hf O Hf O O Hf O Ga O Ga O La O O O O O O O Ga Ga O La O Ga Ga O", "tags": "00010110010111000001011011011100011010101001101101001010110000110101000111112111221121212222221222112111212122122211121211122221211211212212211211111111111111111111", "positions_angstrom": [[5.747, 2.725, 7.712], [1.735, 3.892, 5.744], [0.318, 4.396, 7.89], [5.996, 3.428, 9.151], [6.294, 5.914, 7.572], [5.548, 2.772, 11.952], [1.68, 6.162, 9.164], [0.259, 4.372, 6.263], [9.318, 0.576, 5.482], [8.1, 8.193, 17.582], [5.131, 6.697, 5.476], [2.495, 2.297, 13.064], [0.562, 4.974, 9.379], [1.473, 1.836, 11.862], [8.843, 1.992, 6.142], [10.344, 5.91, 5.859], [7.461, 5.685, 8.674], [9.013, 8.357, 6.122], [1.593, 8.544, 7.846], [7.639, 7.841, 16.033], [6.5, 4.325, 5.521], [5.411, 8.973, 10.146], [4.141, 2.17, 12.616], [5.953, 2.95, 6.123], [1.56, 7.794, 9.285], [6.768, 9.032, 12.538], [3.918, 0.04, 8.709], [9.925, 5.683, 10.312], [10.305, 6.992, 11.257], [4.169, 8.952, 9.099], [9.634, 3.344, 5.652], [9.035, 6.769, 6.324], [1.346, 0.962, 8.514], [5.427, 8.505, 11.723], [7.982, 4.29, 13.703], [6.416, 5.857, 5.943], [1.979, 1.24, 14.227], [2.049, 9.017, 6.363], [6.858, 2.143, 12.721], [10.226, 0.905, 8.545], [7.018, 6.275, 10.131], [4.352, 7.884, 7.815], [3.193, 3.701, 6.472], [0.218, 8.147, 10.115], [5.711, 5.594, 10.891], [0.735, 9.336, 5.506], [2.91, 8.386, 9.983], [5.058, 4.717, 9.632], [9.304, 1.963, 7.711], [8.324, 2.82, 13.141], [8.743, 6.346, 7.896], [9.842, 10.011, 7.818], [1.161, 6.836, 12.111], [4.4, 3.028, 5.558], [8.983, 1.85, 14.297], [3.531, 5.275, 6.953], [5.759, 2.367, 10.367], [5.71, 4.404, 12.031], [7.236, 1.981, 5.807], [2.794, 10.474, 6.471], [9.833, 9.723, 6.218], [7.792, 6.409, 5.368], [0.192, 2.405, 11.034], [0.874, 3.613, 10.198], [3.943, 6.858, 6.579], [9.98, 1.248, 10.112], [7.516, 4.09, 8.991], [9.021, 7.353, 12.144], [2.828, 7.73, 5.766], [3.059, 2.506, 7.594], [2.815, 0.906, 7.823], [8.095, 8.955, 14.958], [9.119, 0.235, 19.184], [2.322, 2.305, 19.909], [3.461, 9.272, 15.522], [3.649, 6.373, 14.566], [0.52, 5.53, 23.201], [7.479, 2.455, 18.018], [9.132, 4.016, 18.4], [0.424, 1.432, 19.512], [2.271, 8.194, 22.096], [7.519, 5.531, 23.201], [0.529, 7.789, 17.633], [10.12, 9.787, 13.288], [7.52, 6.783, 21.618], [5.895, 0.108, 19.598], [9.269, 8.194, 22.099], [7.28, 5.157, 18.475], [7.518, 4.059, 21.813], [5.766, 2.943, 22.103], [0.518, 9.309, 21.814], [9.268, 4.383, 23.628], [7.521, 0.278, 23.207], [7.517, 1.532, 21.626], [1.015, 10.319, 18.49], [0.519, 0.277, 23.208], [5.774, 9.631, 23.629], [2.269, 4.381, 23.631], [2.433, 3.829, 18.244], [4.103, 2.542, 17.925], [7.522, 9.312, 21.81], [5.777, 7.514, 19.857], [7.696, 6.879, 19.484], [2.088, 5.381, 19.504], [5.764, 1.575, 23.58], [5.855, 4.908, 16.164], [2.268, 6.823, 23.569], [0.486, 6.652, 19.458], [5.769, 6.826, 23.571], [4.018, 5.53, 23.199], [5.776, 3.765, 17.99], [4.016, 4.057, 21.811], [9.267, 9.629, 23.632], [9.271, 1.573, 23.58], [2.497, 9.083, 17.217], [9.297, 5.501, 19.853], [0.13, 0.514, 14.694], [2.267, 1.571, 23.582], [9.838, 9.566, 17.673], [5.767, 4.385, 23.625], [4.21, 1.192, 19.462], [3.666, 7.308, 17.49], [9.408, 0.647, 16.478], [2.267, 2.94, 22.106], [0.519, 6.782, 21.616], [4.02, 6.783, 21.616], [2.272, 9.628, 23.627], [8.645, 3.709, 16.349], [9.272, 6.824, 23.573], [0.514, 2.883, 18.151], [3.58, 10.266, 18.3], [0.519, 1.53, 21.624], [2.229, 7.923, 19.921], [0.008, 5.365, 17.722], [9.267, 2.942, 22.105], [3.865, 6.753, 19.466], [4.016, 1.531, 21.624], [5.772, 8.194, 22.097], [2.568, 4.458, 16.454], [4.021, 0.278, 23.207], [4.024, 9.31, 21.813], [6.421, 1.247, 15.735], [7.434, 1.245, 19.621], [0.519, 4.057, 21.814], [8.059, 1.881, 16.089], [9.23, 2.682, 20.008], [4.667, 6.484, 16.061], [6.045, 7.723, 15.842], [5.475, 10.078, 14.642], [0.968, 6.385, 14.876], [2.239, 3.81, 13.5], [0.795, 9.58, 15.946], [4.417, 4.969, 18.747], [4.259, 9.118, 12.677], [5.106, 6.878, 11.663], [5.802, 2.736, 19.944], [8.554, 8.788, 13.093], [7.587, 4.838, 15.357], [8.523, 6.462, 15.739], [2.244, 8.149, 13.54], [9.453, 2.885, 11.981], [2.322, 5.078, 14.764], [10.448, 6.465, 16.302], [9.347, 8.042, 19.914]]}, "structure_after_r2SCAN": {"cell_angstrom": [10.5, 10.5, 29.0], "elements": "O O O Si O Si O Si O O O Si Si O Si O Si O O Si O O O Si Si O O O Si Si O Si O Si O Si O Si O Si O O Si O Si O O O O Si O O O O O O O O O O Si O Si O Si O O O O O Si O O O O O Hf O Hf Hf Hf Hf O O O O Hf O O Hf O O Hf O O Hf O O Hf O O O Hf O O O O Hf O Hf Hf O O O Hf O Hf O Hf O Hf O O Hf O O O O O O O O O O Hf Hf O Hf O Hf O O Hf O Ga O Ga O La O O O O O O O Ga Ga O La O Ga Ga O", "tags": "00010110010111000001011011011100011010101001101101001010110000110101000111112111221121212222221222112111212122122211121211122221211211212212211211111111111111111111", "positions_angstrom": [[5.747, 2.725, 7.712], [1.735, 3.892, 5.744], [0.318, 4.396, 7.89], [6.007, 3.431, 9.134], [6.294, 5.914, 7.572], [5.7, 2.721, 11.894], [1.749, 6.153, 9.124], [0.259, 4.372, 6.263], [9.318, 0.576, 5.482], [8.358, 7.992, 17.408], [5.131, 6.697, 5.476], [2.68, 2.172, 12.919], [0.666, 4.939, 9.356], [1.674, 1.707, 11.703], [8.843, 1.992, 6.142], [10.344, 5.91, 5.859], [7.461, 5.685, 8.674], [9.013, 8.357, 6.122], [1.593, 8.544, 7.846], [7.872, 7.693, 15.862], [6.5, 4.325, 5.521], [5.478, 8.951, 10.076], [4.337, 2.059, 12.573], [5.953, 2.95, 6.123], [1.596, 7.779, 9.274], [6.914, 8.974, 12.445], [3.918, 0.04, 8.709], [10.007, 5.591, 10.29], [10.386, 6.896, 11.222], [4.188, 8.956, 9.082], [9.634, 3.344, 5.652], [9.035, 6.769, 6.324], [1.346, 0.962, 8.514], [5.555, 8.49, 11.643], [8.164, 4.207, 13.541], [6.416, 5.857, 5.943], [2.181, 1.126, 14.09], [2.049, 9.017, 6.363], [7.061, 2.083, 12.555], [10.226, 0.905, 8.545], [7.05, 6.268, 10.14], [4.352, 7.884, 7.815], [3.193, 3.701, 6.472], [0.24, 8.086, 10.1], [5.753, 5.568, 10.893], [0.735, 9.336, 5.506], [2.939, 8.386, 9.987], [5.069, 4.711, 9.644], [9.304, 1.963, 7.711], [8.524, 2.749, 12.986], [8.743, 6.346, 7.896], [9.842, 10.011, 7.818], [1.281, 6.746, 12.004], [4.4, 3.028, 5.558], [9.169, 1.717, 14.104], [3.531, 5.275, 6.953], [5.807, 2.336, 10.311], [5.807, 4.36, 12.013], [7.236, 1.981, 5.807], [2.794, 10.474, 6.471], [9.833, 9.723, 6.218], [7.792, 6.409, 5.368], [0.386, 2.364, 10.947], [1.078, 3.575, 10.126], [3.943, 6.858, 6.579], [10.026, 1.242, 10.111], [7.516, 4.09, 8.991], [9.13, 7.213, 12.16], [2.828, 7.73, 5.766], [3.059, 2.506, 7.594], [2.815, 0.906, 7.823], [8.324, 8.879, 14.863], [9.456, -0.079, 18.946], [2.657, 1.987, 19.675], [3.713, 9.115, 15.374], [3.914, 6.188, 14.368], [0.858, 5.15, 22.957], [7.854, 2.189, 17.807], [9.459, 3.745, 18.19], [0.757, 1.153, 19.255], [2.609, 7.814, 21.852], [7.857, 5.151, 22.957], [0.803, 7.571, 17.406], [10.262, 9.725, 13.062], [7.859, 6.403, 21.373], [6.248, -0.203, 19.275], [9.607, 7.814, 21.855], [7.576, 4.849, 18.274], [7.856, 3.679, 21.569], [6.104, 2.563, 21.859], [0.857, 8.929, 21.569], [9.606, 4.003, 23.384], [7.859, -0.102, 22.963], [7.855, 1.152, 21.381], [1.31, 10.077, 18.172], [0.858, -0.103, 22.963], [6.112, 9.251, 23.384], [2.607, 4.001, 23.387], [2.791, 3.519, 18.001], [4.43, 2.206, 17.672], [7.86, 8.932, 21.566], [6.094, 7.174, 19.637], [8.005, 6.558, 19.255], [2.403, 5.072, 19.238], [6.102, 1.195, 23.336], [6.115, 4.718, 15.979], [2.606, 6.443, 23.325], [0.796, 6.36, 19.211], [6.107, 6.446, 23.327], [4.356, 5.15, 22.955], [6.1, 3.428, 17.689], [4.354, 3.677, 21.567], [9.605, 9.249, 23.387], [9.609, 1.193, 23.336], [2.744, 8.819, 17.031], [9.628, 5.167, 19.651], [0.339, 0.372, 14.488], [2.605, 1.191, 23.338], [10.111, 9.347, 17.36], [6.105, 4.005, 23.381], [4.554, 0.877, 19.222], [3.932, 7.037, 17.278], [9.674, 0.511, 16.266], [2.605, 2.56, 21.862], [0.857, 6.402, 21.372], [4.358, 6.403, 21.372], [2.61, 9.248, 23.382], [8.917, 3.57, 16.147], [9.61, 6.444, 23.329], [0.846, 2.632, 17.924], [3.854, 9.926, 18.161], [0.857, 1.15, 21.38], [2.545, 7.589, 19.687], [0.268, 5.145, 17.485], [9.605, 2.562, 21.861], [4.178, 6.407, 19.218], [4.354, 1.152, 21.38], [6.11, 7.814, 21.853], [2.884, 4.205, 16.233], [4.36, -0.102, 22.962], [4.362, 8.93, 21.569], [6.585, 1.325, 15.598], [7.777, 0.934, 19.371], [0.857, 3.677, 21.57], [8.32, 1.746, 15.871], [9.571, 2.356, 19.777], [4.944, 6.269, 15.845], [6.292, 7.536, 15.653], [5.646, 10.059, 14.53], [1.261, 6.213, 14.717], [2.382, 3.691, 13.296], [1.012, 9.355, 15.654], [4.741, 4.627, 18.492], [4.428, 9.163, 12.596], [5.152, 6.873, 11.648], [6.14, 2.406, 19.698], [8.704, 8.733, 12.968], [7.838, 4.712, 15.202], [8.775, 6.336, 15.529], [2.494, 7.98, 13.369], [9.71, 2.917, 11.916], [2.583, 4.904, 14.586], [10.68, 6.268, 16.086], [9.668, 7.692, 19.709]]}, "run_times": ["melt and quench of 2 cells with the learned potential PET-MAD, 64 runs (164 atoms): 2,254 to 5,695 s each on 4 vCPUs (AMD EPYC, Intel Xeon).", "r²SCAN relaxation, 128 runs (164 atoms): 129 to 1,368 s each on 16 vCPUs (AMD EPYC, Intel Xeon).", "HSE06 single point, 4 runs (164 atoms): 398 to 776 s each on 16 vCPUs (AMD EPYC)."]}